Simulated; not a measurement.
{"material": "amorphous SiO₂/largely crystalline HfO₂ with an oxide layer of 50% Hg and 50% Yb", "family": "dipole layers between amorphous silica and largely crystalline hafnia", "design": {"dopant": "Yb", "codopant": "Hg", "share": 50}, "added_cations_1e14_per_cm2": {"Hg": 3.63, "Yb": 3.63}, "method": "Learned potentials made this structure. NEP89 quenched the two films, and PET-MAD relaxed them, and then, with every mass set to 25 u, melted the middle of the stack at 5000 K, held it at 3200 K for 4.5 ps, cooled it to 1400 K in 9 ps and then to 100 K, and relaxed it. r²SCAN in VASP at 420 eV (PAW, Γ point, dipole correction) then relaxed it for up to 12 steps, towards 0.12 eV/Å. Atoms tagged 0 stayed where the potentials put them, and those tagged 2 moved as one body. A threshold shift is the vacuum step of a blank, which is the same stack with a layer of HfO₂, less this stack's. The learned potential is poor for open 4f shells, so it melted Lu in place of Yb, and only the DFT relaxation tells the two apart. There Yb is trivalent, with its 4f electrons held in the core, so their levels are left out of the gap. Our DFT code has no PAW file of Eu, Gd or Yb with 4f in the core, so VASP calculated these cells. The undoped ones are our DFT code's.", "check_against_measurements": "This method missed its check: for six elements, differences between mean shifts were 0.32 V off, where 0.25 was allowed and predicting no change gives 0.44. That supports a large change's direction, and not its size. The other quantities are unchecked. No measured shift was compared for Hg. No measured shift was compared for Yb.", "limits": "There is no silicon channel, gate metal or fixed charge, and the layer was put at the interface by hand. The potentials have no explicit long-range electrostatics. PET-MAD's energies favour large dipoles more than r²SCAN's do, so it probably exaggerates differences between layers. The slab's free faces can set its gap. The melt's height is fixed by an assumed volume for each oxide, which the added thickness mostly repeats.", "note": "This is one small glass. Its step scatters from glass to glass by 0.6 to 1.2 V, depending on the layer, so only the mean of many is a prediction. A state's shares are of its weight inside VASP's PAW spheres, and another division would give other shares.", "zero_of_the_shifts": "The blank only adds HfO₂ to HfO₂, which should shift nothing, yet its vacuum step lies 0.26 ± 0.05 V from that of the stack with no layer, for an unknown cause. So the zero of these shifts is unsure by about that much, and those from the blank were mostly more negative than the measured ones.", "left_out_of_the_mean_because": "the gap was under 0.2 eV", "r2SCAN": {"vacuum_step_hafnia_less_silica_eV": -0.764, "slab_gap_eV": 0.02, "highest_filled_state_shares": {"Si": 0.0, "O": 0.94, "Hf": 0.05, "Hg": 0.01, "Yb": 0.0}, "lowest_empty_state_shares": {"Si": 0.01, "O": 0.54, "Hf": 0.02, "Hg": 0.4, "Yb": 0.03}, "threshold_shift_V": -1.014, "largest_force_left_eV_per_angstrom": 0.782, "dopants": {"Hg": {"effective_coordination_number": 3.28, "oxygen_bond_angstrom": 2.264, "share_of_its_oxygens_on_Si": 0.5, "share_of_its_oxygens_on_Hf": 0.71}, "Yb": {"effective_coordination_number": 5.1, "oxygen_bond_angstrom": 2.209, "share_of_its_oxygens_on_Si": 0.74, "share_of_its_oxygens_on_Hf": 0.37}}, "Si_O_Si_bridges": 40, "oxygens_on_one_Si": 16, "O_O_bonds": 0}, "structure_from_the_learned_potentials": {"cell_angstrom": [10.5, 10.5, 29.0], "elements": "Si O O Si O O O O O O O O O O Si O O O O Si O Si O Si O O O Si O O Si O Si Si O O O O O Si O O Si Si Si Si Si O O O O O O Si Si O O O Si Si Si Si O O O O O O Si Si O O O O O Hf O O Hf Hf O O O Hf Hf O Hf O Hf O O Hf O O O O O O O O O O Hf Hf O Hf O Hf Hf Hf O O Hf O O O O O O O O Hf O O O O O O Hf O O Hf O Hf Hf O Hf O Hf Hf Hf O O O O Hg O Yb Yb Hg Yb O O Hg Yb O O Hg O O O O", "tags": "011000001100101101111111010100100110011011101011111001101100001100000110122221121212221222111222221221211121111121112211121121211222111122212122111111111111111111", "positions_angstrom": [[5.218, 5.362, 8.011], [0.187, 1.23, 14.89], [7.671, 3.876, 8.997], [4.324, 3.213, 6.122], [1.137, 1.319, 5.938], [6.629, 0.207, 6.141], [0.399, 10.289, 8.092], [4.559, 6.758, 7.452], [3.028, 3.725, 9.955], [1.752, 1.738, 12.964], [2.836, 3.386, 5.48], [2.194, 7.564, 6.668], [0.871, 8.372, 10.02], [7.838, 1.337, 8.258], [2.038, 2.563, 9.402], [2.656, 6.318, 10.34], [4.456, 1.588, 6.251], [8.847, 9.107, 9.456], [3.372, 4.676, 15.146], [9.85, 3.181, 11.008], [5.057, 5.406, 9.618], [4.834, 9.496, 9.344], [4.788, 10.3, 10.766], [2.7, 6.06, 15.606], [0.028, 6.51, 5.52], [9.673, 5.815, 13.674], [10.154, 7.907, 7.673], [1.908, 7.594, 11.039], [5.563, 3.87, 5.246], [4.366, 4.037, 7.545], [0.157, 1.535, 13.236], [4.326, 9.26, 6.3], [7.028, 4.199, 5.948], [8.708, 5.14, 9.04], [0.972, 7.055, 12.264], [3.38, 8.829, 8.664], [7.637, 2.713, 6.156], [6.143, 8.489, 9.461], [4.359, 1.739, 12.315], [1.472, 2.885, 6.217], [2.959, 8.632, 11.602], [7.764, 8.205, 11.611], [3.685, 8.931, 14.789], [0.607, 7.782, 6.35], [3.696, 5.067, 10.506], [0.201, 0.11, 6.471], [0.762, 5.854, 13.313], [8.01, 6.571, 9.42], [0.648, 2.774, 10.198], [9.98, 0.23, 12.607], [3.54, 7.288, 14.798], [1.792, 2.91, 7.808], [9.182, 0.542, 6.16], [7.673, 8.091, 9.996], [7.526, 2.339, 9.493], [9.522, 5.233, 7.569], [6.092, 2.089, 10.202], [2.542, 1.122, 9.847], [10.381, 8.952, 8.905], [7.81, 1.194, 6.656], [5.103, 0.162, 6.692], [3.623, 8.076, 7.239], [9.528, 4.72, 10.443], [8.675, 2.154, 10.588], [5.194, 0.178, 8.3], [0.514, 9.245, 5.636], [6.644, 5.122, 7.243], [0.252, 3.848, 5.744], [9.777, 5.136, 5.982], [5.592, 1.139, 11.441], [4.128, 4.801, 12.042], [8.309, 4.967, 5.26], [0.475, 9.903, 19.892], [5.43, 8.631, 21.929], [5.432, 5.912, 21.745], [1.934, 7.166, 23.326], [1.933, 5.913, 21.745], [5.209, 7.538, 19.348], [10.466, 3.031, 18.204], [5.428, 1.911, 23.318], [7.187, 4.685, 20.168], [3.679, 0.618, 23.683], [5.73, 9.711, 17.817], [7.18, 9.749, 22.215], [0.181, 4.504, 22.232], [1.928, 3.386, 21.936], [10.426, 8.554, 18.473], [7.177, 3.058, 23.752], [8.927, 1.911, 23.32], [8.93, 3.389, 21.939], [3.631, 10.012, 19.971], [1.926, 0.446, 15.808], [6.913, 9.926, 20.096], [7.18, 8.313, 23.748], [1.924, 0.663, 21.731], [8.934, 5.917, 21.751], [8.927, 0.664, 21.732], [1.932, 8.633, 21.928], [0.428, 2.216, 19.889], [0.178, 3.058, 23.754], [5.429, 0.66, 21.73], [7.687, 6.133, 15.407], [3.68, 4.501, 22.225], [1.839, 0.892, 19.697], [3.573, 1.802, 15.69], [5.501, 5.612, 19.537], [3.682, 8.315, 23.747], [1.938, 5.593, 19.158], [3.656, 2.793, 17.581], [9.484, 6.9, 15.51], [7.143, 6.429, 18.36], [1.815, 3.949, 17.864], [5.431, 7.165, 23.327], [3.45, 9.537, 16.332], [1.543, 7.536, 19.175], [3.622, 4.951, 20.033], [7.177, 0.616, 23.687], [3.684, 5.87, 23.7], [3.665, 2.041, 19.492], [10.075, 6.787, 17.388], [8.546, 9.258, 17.535], [3.681, 9.749, 22.211], [4.983, 4.445, 17.82], [0.207, 4.932, 19.928], [7.181, 5.87, 23.705], [8.922, 7.748, 19.578], [8.931, 8.636, 21.937], [9.18, 8.7, 14.801], [7.085, 8.466, 18.73], [5.431, 3.385, 21.933], [0.188, 5.87, 23.708], [1.927, 1.911, 23.319], [2.521, 9.834, 14.096], [5.267, 0.556, 19.445], [8.808, 5.691, 19.401], [9.532, 1.569, 17.299], [0.182, 9.751, 22.213], [0.176, 0.616, 23.688], [8.933, 7.168, 23.333], [9.21, 0.042, 16.137], [7.18, 4.503, 22.23], [7.538, 0.4, 15.142], [3.678, 3.059, 23.748], [0.185, 8.314, 23.747], [5.176, 9.334, 14.409], [3.473, 8.361, 18.247], [6.8, 0.618, 12.298], [2.78, 0.241, 11.758], [5.576, 0.347, 15.978], [6.381, 5.08, 16.472], [3.185, 3.37, 13.393], [1.527, 4.541, 12.946], [2.717, 6.347, 17.184], [7.679, 6.142, 12.838], [8.156, 9.804, 13.076], [1.957, 1.337, 17.659], [9.941, 2.9, 12.622], [5.159, 6.551, 13.158], [5.398, 1.691, 17.721], [1.172, 6.306, 14.924], [0.608, 9.641, 16.751], [8.984, 4.276, 18.019]]}, "structure_after_r2SCAN": {"cell_angstrom": [10.5, 10.5, 29.0], "elements": "Si O O Si O O O O O O O O O O Si O O O O Si O Si O Si O O O Si O O Si O Si Si O O O O O Si O O Si Si Si Si Si O O O O O O Si Si O O O Si Si Si Si O O O O O O Si Si O O O O O Hf O O Hf Hf O O O Hf Hf O Hf O Hf O O Hf O O O O O O O O O O Hf Hf O Hf O Hf Hf Hf O O Hf O O O O O O O O Hf O O O O O O Hf O O Hf O Hf Hf O Hf O Hf Hf Hf O O O O Hg O Yb Yb Hg Yb O O Hg Yb O O Hg O O O O", "tags": "011000001100101101111111010100100110011011101011111001101100001100000110122221121212221222111222221221211121111121112211121121211222111122212122111111111111111111", "positions_angstrom": [[5.218, 5.362, 8.011], [0.132, 1.27, 14.87], [7.66, 3.884, 8.96], [4.324, 3.213, 6.122], [1.137, 1.319, 5.938], [6.629, 0.207, 6.141], [0.399, 10.289, 8.092], [4.559, 6.758, 7.452], [3.078, 3.694, 10.046], [1.759, 1.706, 13.013], [2.836, 3.386, 5.48], [2.194, 7.564, 6.668], [0.866, 8.35, 10.026], [7.838, 1.337, 8.258], [2.024, 2.595, 9.404], [2.631, 6.262, 10.358], [4.456, 1.588, 6.251], [8.851, 9.078, 9.519], [3.222, 4.615, 15.27], [9.826, 3.238, 10.992], [5.058, 5.418, 9.625], [4.813, 9.505, 9.328], [4.771, 10.319, 10.753], [2.604, 6.053, 15.631], [0.028, 6.51, 5.52], [9.648, 5.758, 13.642], [10.154, 7.907, 7.673], [1.897, 7.557, 11.034], [5.563, 3.87, 5.246], [4.366, 4.037, 7.545], [0.143, 1.552, 13.215], [4.326, 9.26, 6.3], [7.028, 4.199, 5.948], [8.689, 5.146, 9.001], [0.979, 7.044, 12.286], [3.38, 8.829, 8.664], [7.637, 2.713, 6.156], [6.132, 8.501, 9.436], [4.364, 1.766, 12.3], [1.472, 2.885, 6.217], [3.006, 8.556, 11.592], [7.665, 8.064, 11.591], [3.63, 8.878, 14.766], [0.607, 7.782, 6.35], [3.731, 5.07, 10.533], [0.201, 0.11, 6.471], [0.747, 5.831, 13.32], [7.959, 6.573, 9.338], [0.615, 2.905, 10.135], [9.944, 0.24, 12.609], [3.478, 7.235, 14.811], [1.792, 2.91, 7.808], [9.182, 0.542, 6.16], [7.636, 8.058, 9.926], [7.52, 2.354, 9.468], [9.522, 5.233, 7.569], [6.066, 2.134, 10.158], [2.445, 1.13, 9.907], [10.381, 8.952, 8.905], [7.81, 1.194, 6.656], [5.103, 0.162, 6.692], [3.623, 8.076, 7.239], [9.444, 4.784, 10.467], [8.653, 2.208, 10.59], [5.194, 0.178, 8.3], [0.514, 9.245, 5.636], [6.644, 5.122, 7.243], [0.252, 3.848, 5.744], [9.777, 5.136, 5.982], [5.574, 1.175, 11.383], [4.244, 4.892, 12.102], [8.309, 4.967, 5.26], [0.321, 10.162, 19.757], [5.248, 9.029, 21.862], [5.249, 6.31, 21.677], [1.751, 7.565, 23.259], [1.75, 6.311, 21.677], [5.108, 7.773, 19.373], [10.192, 3.274, 18.086], [5.246, 2.309, 23.251], [6.992, 4.966, 20.129], [3.496, 1.016, 23.615], [5.564, 9.893, 17.81], [6.997, 10.147, 22.148], [-0.002, 4.902, 22.165], [1.745, 3.784, 21.869], [10.248, 8.736, 18.431], [6.994, 3.456, 23.685], [8.745, 2.309, 23.253], [8.748, 3.788, 21.872], [3.494, 10.318, 19.916], [1.869, 0.488, 15.73], [6.778, 10.221, 20.051], [6.997, 8.711, 23.681], [1.741, 1.061, 21.664], [8.752, 6.315, 21.683], [8.744, 1.062, 21.664], [1.75, 9.031, 21.861], [0.27, 2.436, 19.709], [-0.005, 3.456, 23.686], [5.246, 1.058, 21.663], [7.559, 6.135, 15.076], [3.498, 4.899, 22.158], [1.729, 1.163, 19.576], [3.481, 1.85, 15.503], [5.34, 5.833, 19.453], [3.499, 8.713, 23.68], [1.761, 5.727, 19.013], [3.524, 2.941, 17.406], [9.402, 6.926, 15.434], [6.955, 6.642, 18.236], [1.629, 4.057, 17.763], [5.248, 7.563, 23.26], [3.398, 9.587, 16.256], [1.349, 7.673, 19.002], [3.452, 5.212, 19.944], [6.994, 1.015, 23.62], [3.501, 6.268, 23.632], [3.538, 2.303, 19.335], [9.793, 6.908, 17.341], [8.382, 9.476, 17.516], [3.499, 10.148, 22.144], [4.934, 4.561, 17.784], [-0.016, 5.147, 19.779], [6.999, 6.268, 23.638], [8.736, 7.939, 19.526], [8.749, 9.034, 21.87], [9.083, 8.707, 14.77], [6.947, 8.697, 18.761], [5.248, 3.783, 21.866], [0.006, 6.268, 23.641], [1.744, 2.309, 23.252], [2.514, 9.797, 14.021], [5.13, 0.818, 19.343], [8.588, 5.893, 19.28], [9.336, 1.773, 17.189], [-0.0, 10.149, 22.146], [-0.007, 1.014, 23.621], [8.751, 7.566, 23.266], [9.126, 0.188, 16.108], [6.997, 4.902, 22.163], [7.489, 0.46, 14.998], [3.496, 3.457, 23.681], [0.003, 8.712, 23.679], [5.192, 9.129, 14.431], [3.349, 8.526, 18.258], [6.798, 0.64, 12.214], [2.791, 0.195, 11.806], [5.555, 0.336, 15.947], [6.399, 5.1, 16.408], [3.218, 3.309, 13.484], [1.597, 4.547, 13.012], [2.629, 6.435, 17.185], [7.688, 6.14, 12.724], [8.105, 9.83, 13.081], [1.972, 1.374, 17.529], [9.975, 2.928, 12.598], [5.094, 6.738, 13.092], [5.239, 1.829, 17.561], [1.069, 6.315, 14.951], [0.481, 9.766, 16.698], [8.616, 4.405, 17.971]]}, "run_times": ["melt and quench of 2 cells with the learned potential PET-MAD, 64 runs (162 atoms): 2,066 to 5,110 s each on 4 vCPUs (AMD EPYC, Intel Xeon).", "r²SCAN relaxation in VASP, 114 runs (162 atoms): 1,235 to 19,064 s each on 16 vCPUs (AMD EPYC, Intel Xeon).", "HSE06 single point in VASP, 3 runs (162 atoms): 1,603 to 1,974 s each on 16 vCPUs (AMD EPYC)."]}